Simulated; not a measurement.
{"formula": "YMgAlS4", "space_group": "Imma", "property": "Bader charges", "method": {"name": "r²SCAN, with Bader's analysis of the density", "program": "our DFT code", "known_error": "In our tests on over 100 crystals, our DFT code's and VASP's mean charges of an element differed by 0.01 e in the median, and by about 0.3 e at most, in perchlorates, where our DFT code's match a calculation with all the electrons."}, "notes": ["Sites are numbered by element in the order of the structure's list, and are given only where an element's atoms differ by 0.05 e or more.", "A Bader charge is not an oxidation state: in a salt it's usually smaller, and in an alloy it also counts how the atoms share the space.", "Our own script averages the atoms' charges, and gives any maximum of the density on a bond between two like atoms of a non-metal or metalloid to those atoms.", "The remaining notes are on the crystal's structure and ground state.", "The gap in r²SCAN is typically 20 to 30% too narrow, by our tests."], "structure": {"cell": {"a": 7.511, "b": 7.547, "c": 10.607}, "sites": [["Y", "4a", 0, 0, 0], ["Mg", "4c", 0.25, 0.25, 0.25], ["Al", "4e", 0, 0.25, 0.6297], ["S", "8h", 0, 0.0063, 0.2549], ["S", "8i", 0.2427, 0.25, 0.4975]], "relaxed_in": "r²SCAN", "starting_structure": "a calculated one from the Alexandria database"}, "values": {"mean_charges_e": {"Y": 2.03, "Mg": 1.71, "Al": 2.35, "S": -1.52}, "charges_of_unlike_sites_e": {"S1": -1.55, "S2": -1.49}, "mean_basin_volumes_Å3": {"Y": 13.9, "Mg": 5.8, "Al": 5.7, "S": 31.2}}, "ground_state": {"method": "r²SCAN", "program": "our DFT code", "energy_above_hull_meV_per_atom": 63, "magnetic_order": "none"}, "run_times": {"this_property": ["Our DFT code, r²SCAN single point with Bader charges (14 atoms, 5×5×5 k-mesh): 15 s on 4 vCPUs (AMD EPYC)."]}}